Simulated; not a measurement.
{"fragment": "CH3", "formula": "CH3", "covered_by": "Si*, 15 in the cell, or 9.8 a nm²", "face": "NbSi₂(10-12)", "about": "Part of a network of reactions for the thermal atomic layer deposition of NbSi2 on itself. The slab was cut from the crystal at rev-vdW-DF2's lattice (a = 4.810, c = 6.607 Å), and is 7.6 Å thick, with its lowest 52% of atoms held and Si outermost. In rev-vdW-DF2 it had the lowest surface energy, by only 1 to 3%, of 24 endings of 6 low-index faces that aren't polar, each in its smallest cell, at chemical potentials midway between those of the film's equilibria with its two neighbouring solids. In rev-vdW-DF2's tests of this slab with Cl, CO and an adatom, a finer k-mesh than the energies' moved an energy of adsorption by up to 0.006 eV (0.5%), a wider cell (where the site was the same) by 0.01 eV (1.0%), and more held layers by 0.03 eV (2.5%), where the percentages are of those energies' mean size.", "method": "Plane-wave PAW DFT in our DFT code. rev-vdW-DF2 made the structures and vibrations, from starts that learned potentials proposed, and r²SCAN+rVV10, optB88-vdW and RPBE are single points on those structures. optB88-vdW is close kin to rev-vdW-DF2, so their agreement shows little. RPBE has no dispersion, so it binds large fragments too weakly, to the slab and to each other. A star marks what is adsorbed. Energies are electronic, with no zero-point energy unless they say so. PET-MAD ran with D3 dispersion. The slab is Nb27Si60, with its lowest 45 atoms held, in a cell of 1.53 nm² by 25 Å, with a dipole correction. Its k-mesh is 2×2 shifted for structures and 3×3 shifted for energies, which are extrapolated from a Gaussian smearing of 0.2 eV. Each energy had a search for lower electronic states. rev-vdW-DF2's also tested for a magnet, and the other methods have spin only where it found one. In a bond or a structure the slab's atoms are marked (s) and the layer's (l), and z is from the slab's highest atom under the layer alone. Atoms count as bonded within 1.22 times the sum of their covalent radii plus 0.1 Å, and hollows of different stacking aren't told apart. Wavenumbers are with the slab held still, so by the reduced mass the stretch of a bond to one of its atoms is too low, by up to about half where that atom is much the lighter. The layer is held still too, so the stretch of a heavy atom's bond to one of its light atoms can be several times too low. The layer serves as the surface. Its atoms stay near their places in the lowest arrangement found in which all touch the slab, and none of the slab's moves by over about 1.8 Å. Each energy is taken against that layer alone. Whatever the equation names is added to the whole layer. Whether such a layer would form, or last at a process's temperature, isn't tested here.", "the_layer_alone_in_rev-vdW-DF2": {"copies_by_their_bonds": {"Si to 1 Nb and 1 Si": 6, "Si to 1 Nb and 2 Si": 4, "Si to 2 Nb and 3 Si": 2, "Si to 2 Nb and 1 Si": 1, "Si to 2 Nb and 2 Si": 1, "Si to 1 Nb and 3 Si": 1}, "contacts_of_bonding_length_between_copies": {"Si–Si": 16}, "it_rebuilds_the_face": "It moves atoms of the slab by up to about 0.8 Å."}, "known_errors": ["Against 9 binding energies of H, O and small molecules on Ru, Rh and Ir, derived from measurements, the mean absolute error was 0.33 eV (29% of the mean size) in rev-vdW-DF2, 0.49 (43%) in r²SCAN+rVV10, 0.33 (29%) in optB88-vdW and 0.29 (25%) in RPBE. In rev-vdW-DF2, all of them were too strong. RPBE's error is mostly that of NH₃ and two alkanes, which it binds too weakly or not at all. In rev-vdW-DF2, 7 differences between them of over 0.2 eV (0.61 on average) were 25% off, and 100% had the right sign. So rev-vdW-DF2 missed our pass mark (0.2 eV and 25%, with differences under 50% off and 85% right in sign). Trends between faces are barely tested. No measured case had a halogen, a precursor or a large ligand, or was on Mo or a compound.", "That check is of clean faces. Among spectators only two values were checked, water's binding among O on Ru and CO's barrier to burning among O on Rh (with 0.44 of a layer, against the measured 0.5), and the mean absolute error was 0.18 eV (20% of the mean size) in rev-vdW-DF2, 0.33 (37%) in r²SCAN+rVV10, 0.18 (21%) in optB88-vdW and 0.27 (30%) in RPBE. These are too few for a pass.", "A lower arrangement may exist. A fragment that is no step's reactant has seldom had such a start.", "Of 161 random states and tops on covered faces, a search twice as long from another seed found one lower by over 0.1 eV for 29 (18%), by 1.12 eV at most, and only a higher one for 25. It found one for 1 of the 2 that had none.", "In 14 random cases with no spin in the narrower cells, VASP's r²SCAN+rVV10 gave the saddles' heights over their two ends within 0.008 eV of this program's on average (1.0% of their mean size), and 0.04 eV at worst."], "search": "The learned potential PET-MAD relaxed 32 starts, and then 16 changes to the lowest. Another learned potential relaxed the lowest again, with more starts. DFT relaxed 3 of the proposed structures.", "reaction": "CH3(g) → CH3*", "its_energy_eV": {"covered": {"rev-vdW-DF2": -2.79, "r²SCAN+rVV10": -2.81, "optB88-vdW": -2.77, "RPBE": -2.26, "range": "0.55 eV, 21% of their mean size (0.04 eV without RPBE)", "signs": "agree"}, "clean": {"rev-vdW-DF2": -2.55, "r²SCAN+rVV10": -2.52, "optB88-vdW": -2.48, "RPBE": -2.03}}, "rise_from_the_clean_face_eV": {"rev-vdW-DF2": -0.24, "r²SCAN+rVV10": -0.29, "optB88-vdW": -0.29, "RPBE": -0.24, "range": "0.05 eV, 19% of their mean size (0.05 eV without RPBE)", "signs": "agree"}, "in_rev-vdW-DF2": {"bonded": "C to 1 Si", "bonded_on_the_clean_face": "C to 1 Nb and 1 Si; H to 1 Nb", "bonds_to_the_slab_Å": {"C1–Si(l)": [1.89]}, "own_bonds_Å": {"C1–H2": 1.1, "C1–H3": 1.1, "C1–H4": 1.1}, "bader_charge_e": -0.64, "bader_charges_e": {"C1": -0.72, "H2": 0.03, "H3": 0.02, "H4": 0.03}, "work_function_eV": {"the_layer_alone": 4.77, "with_it": 4.67}, "structure_Å": "C1 0.00 0.00 2.26; H2 -0.77 0.74 2.52; H3 -0.42 -1.01 2.39; H4 0.85 0.13 2.95; Si(l) 0.57 0.27 0.48"}, "run_times": ["a search for a fragment's layers with the learned potential PET-MAD (120 atoms): 4,608 s on 16 vCPUs (AMD EPYC).", "anneals by molecular dynamics, and relaxations with a learned potential, and not DFT (102 atoms): 87 s on one shared H100.", "relaxations with a learned potential, and not DFT, 2 runs (102 to 106 atoms): 1 to 7 s each on one shared H100.", "rev-vdW-DF2 relaxation of a slab in our DFT code, 8 runs (102 to 106 atoms): 68 to 189 s each on 16 vCPUs (AMD EPYC).", "rev-vdW-DF2 single point on a slab in our DFT code, with a search for lower electronic states, 3 runs (102 to 106 atoms): 35 to 361 s each on 16 vCPUs (AMD EPYC, Intel Xeon).", "a search for a fragment's poses with the learned potential PET-MAD (106 atoms): 281 s on 16 vCPUs (Intel Xeon).", "r²SCAN+rVV10 single point on a slab in our DFT code, with a search for lower electronic states, 2 runs (102 to 106 atoms): 137 to 508 s each on 16 vCPUs (AMD EPYC, Intel Xeon).", "optB88-vdW single point on a slab in our DFT code, with a search for lower electronic states, 2 runs (102 to 106 atoms): 40 to 46 s each on 16 vCPUs (AMD EPYC).", "RPBE single point on a slab in our DFT code, with a search for lower electronic states, 2 runs (102 to 106 atoms): 26 to 42 s each on 16 vCPUs (AMD EPYC).", "rev-vdW-DF2 force constants of an adsorbate by finite differences in our DFT code (106 atoms): 864 s on 16 vCPUs (Intel Xeon)."]}